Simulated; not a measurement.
{"formula": "Nd3Ir4Sn13", "space_group": "Pm-3n", "property": "Bader charges", "method": {"name": "r²SCAN, with Bader's analysis of the density", "program": "our DFT code", "known_error": "In our tests on ten compounds of lanthanides with 4f in the core, our DFT code's charge on the lanthanide was 0.03 to 0.08 e higher than VASP's, and no other element's differed by more."}, "notes": ["Sites are numbered by element in the order of the structure's list, and are given only where an element's atoms differ by 0.05 e or more.", "A Bader charge is not an oxidation state: in a salt it's usually smaller, and in an alloy it also counts how the atoms share the space.", "Our own script averages the atoms' charges, and gives any maximum of the density on a bond between two like atoms of a non-metal or metalloid to those atoms.", "Electrons between the atoms, as in an electride, count as an atom's unless the density has a maximum there.", "The values leave out spin–orbit coupling.", "The remaining notes are on the crystal's structure and ground state.", "Nd is calculated as trivalent, with its 4f electrons held in the core, so their moment and levels are left out. Its PAW file is pslibrary's, regenerated with an added f projector that was set by agreement with VASP.", "The ground state's values with spin–orbit coupling are our DFT code's without it, plus the changes that VASP finds in r²SCAN, since our DFT code can't add it with our PAW files that hold 4f electrons in the core."], "structure": {"cell": {"a": 9.763}, "sites": [["Nd", "6c", 0.25, 0, 0.5], ["Ir", "8e", 0.25, 0.25, 0.25], ["Sn", "2a", 0, 0, 0], ["Sn", "24k", 0, 0.1522, 0.3061]], "relaxed_in": "r²SCAN", "starting_structure": "a calculated one from the Materials Project"}, "values": {"mean_charges_e": {"Nd": 1.54, "Ir": -1.4, "Sn": 0.08}, "charges_of_unlike_sites_e": {"Sn1": -0.24, "Sn2": 0.1}, "mean_basin_volumes_Å3": {"Nd": 20.6, "Ir": 23.7, "Sn": 23.7}}, "ground_state": {"method": "r²SCAN", "program": "our DFT code", "energy_above_hull_meV_per_atom": 0, "magnetic_order_without_4f_moments": "none"}, "run_times": {"this_property": ["Our DFT code, r²SCAN single point with Bader charges (40 atoms, 5×5×5 k-mesh): 64 s on 16 vCPUs (Intel Xeon)."]}}